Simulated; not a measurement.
{"film": "Ni", "face": "Ni(111)", "precursor": "Ni(CH2CHCH2)2", "co_reactants": ["O2", "NH3"], "about": "A calculated cycle of thermal atomic layer deposition (ALD), in growth on one face of the film itself, so it says nothing of nucleation on another material. Its values are calculated, and use a measurement only where they say so. The precursor and the process may never have been tried, and volatility wasn't calculated. * marks an adsorbed species, (g) a gas and (s) a solid. Formulas show which atoms are joined, and no multiple bonds.", "caveat": "In rev-vdW-DF2's tests of this slab with Cl, CO and an adatom, a finer k-mesh than the energies' moved an energy of adsorption by up to 0.01 eV (0.8%), a wider cell (where the site was the same) by 0.007 eV (0.4%), and more held layers by 0.01 eV (0.6%), where the percentages are of those energies' mean size. r²SCAN+rVV10 makes the clean slab a stronger magnet than rev-vdW-DF2 does (0.81 μB an atom against 0.65), and can stand apart on it: counted from CH₄ and H₂, it puts a C atom 0.48 eV higher, against at most 0.13 on the pure metals without spin.", "series": ["Thermal ALD on Ni(111) with O2 and then NH3, in which the metal's precursor changes", "Thermal ALD on Ni(111) from Ni(CH2CHCH2)2, in which the co-reactant changes", "Thermal ALD from Ni(CH2CHCH2)2 and O2 and then NH3, in which the film or its face changes"], "conditions": "Ni(CH2CHCH2)2 at 10 Pa for 2 s, then O2 at 100 Pa for 10 s, then NH3 at 100 Pa for 10 s, each followed by 5 s in vacuum.", "method": {"slab": "The slab was cut from the crystal at rev-vdW-DF2's lattice (a = 3.497 Å), and is 6.1 Å thick, with its lowest 50% of atoms held. It's a magnet in rev-vdW-DF2, with up to 0.7 μB on an atom, and the learned potentials that proposed its structures take no spin.", "dft": "Plane-wave PAW DFT in our DFT code. Each adsorbed fragment and each step was calculated alone on a slab about 11 to 14 Å wide. Learned potentials proposed poses and paths, and rev-vdW-DF2 gave the structures and the adsorbates' harmonic vibrations. r²SCAN+rVV10, optB88-vdW and RPBE are single points on those. optB88-vdW is close kin to rev-vdW-DF2, so their agreement shows little. RPBE has no dispersion, and can leave a molecule unbound on those structures, which acts as a false barrier to its landing, so its kinetics means little for bulky precursors.", "network": "The steps were listed by rule: the loss of each ligand, the scissions of small fragments, chosen transfers of H and of ligands, and the ways to volatile products. A step outside that list may be faster. A metal complex or silane that any of our cycles doses is taken only in the pose in which it lands, even where a step makes it on the face. Some have a form that is lower by 0.2 to about 2 eV, so such a step can be far too slow. A larger ligand breaks down only by the one or two routes that a rough search with the learned potential PET-MAD found easiest, and takes H in one order. That choice matters: for one Ru precursor, adding other cycles' carbon fragments cut the growth 7 to 600 times, and the precursor's own deposition thousands of times.", "rates": "Harmonic transition-state theory, on the adsorbates' own modes less a saddle's lowest, with those under 50 cm⁻¹ raised to that, and ideal gases with their full entropy. There's no tunnelling, and equivalent paths count once. Diffusion and a molecule's landing in its adsorbed state are assumed to have no barrier. An atom joins or leaves a solid, with no barrier, as a bare adatom. On a flat face a lone one usually lies well above the solid, so the last ligand may leave more easily at a real step or island. A metal atom can also do so with one of the face's O, as at a kink, and in a further run with one halogen. Either can give etching, which may or may not be real. Where DFT's layers of a compound film's own elements, or of Al or Zn, gather into islands, atoms also pass straight between those and the solids, which can speed etching as well as growth, though a step's values are a lone adatom's. Other atoms first have to leave theirs.", "simulation": "Our own mean-field rate equations, with 15 sites a nm² and nothing fitted to measurements, ran from the clean face for up to 100 cycles. Residues can go on building up for thousands, so even a growth that isn't marked as still changing may later fall, or stop. By-products never return, one with a metal, Si or B but no C or H leaves no faster than its vapour pressure in that functional allows (where it isn't also a reactant, and the calculated solids and 100 Pa of O2 can make it up; RPBE's is often many powers of ten above the others', and can give false etching), and the face keeps its structure. In a cycle, residues stay on top and block the face, and a solid that their chemical potentials favour is only noted. The precursor was also run by itself, on the steps that all its cycles on this face share, and once more with its metal's carbides, nitrides, oxides and phosphides free to grow and one atomic layer of the film within reach. Any carbon of its own can also become graphite, with no barrier, in a third such run, and in no other. In those three its own O, and its N except on a nitride, are crowded as its other fragments are. No other solid has a surface of its own, so the model can miss the growth of an oxide that ends a real window. The cycles ended sooner only where they repeated exactly, or were very slow to integrate. Any others are marked as still changing if their deposit varied by over 5% plus 0.005 atoms a nm² in the last 30, unless they swing. A swing's mean can depend on the time steps. Bare foreign adatoms that are under 1e-20 a site name no solid, unless the face also holds islands of them, or bare carbon chains.", "crowding": "A fragment's binding weakens as in DFT's layers of it, or of one with the same two or more atoms other than H, and steeply beyond the densest, which a small cell can make too sharp for a large ligand. Any other, and NH3, is raised by the layer's spreading pressure times its van der Waals footprint, and if it's volatile by at most its binding. Any attraction in DFT's layers is left out, unless single atoms gather into islands. A gas with a calculated vapour pressure counts as volatile above 1e-4 Pa, a sharp switch that can itself start or stop the growth. Only this cycle's own layers lend their curves, so another cycle on this face may crowd the same fragment differently. A molecule that may lie on top of the layer takes almost no room, so one that evaporates slowly can pile up past a layer. A metal complex's saddle is raised as its reactants are, and any other by the mean of its two sides. There are no hydrogen bonds between unlike species, so NH3 and H2O are hindered too much. In 5678 of our rev-vdW-DF2 calculations of a fragment or a saddle in a layer of another, made after this rule was chosen, the mean rise was 0.52 eV, and 0.80 eV by this rule, whose mean error was 0.50 eV (77% of the rises' mean size). 40% of those layers were of O, CO, Cl or F, and 75% on pure metals. A full layer can jam, since a step's products need their whole size in it, which can give a false lack of growth. Growth can be very sensitive to those sizes: making one residue 7% smaller cut one cycle's a hundredfold, and giving fragments that differ only in H their own sizes, in place of one, moved some onsets by over 200 K, in several functionals alike. The model also assumes that H crowds only H, that bare metal atoms crowd only each other, that a co-reactant's own O, N, halogen, Si, B, Al or Zn species crowd only each other (but for O beside a halide or oxide precursor), and that all the rest crowd each other. In DFT's layers those groups do crowd each other. The assumption stands in for a real layer's defects and for reactions on top of it, so the groups' amounts can add up to more than a real face holds. One further run has a single group. Where a layer was calculated in two cells, and its lone fragment binds more strongly in the wider one than in the narrower, that gain is left out, as is any smaller repulsion."}, "checks_against_measurements": ["This model missed our pass mark against published processes (70% of each outcome right, and temperatures within 50 K, better than guessing their median and 75% in order). So did an earlier version, whose cases guided its changes. It ran at its own doses, on flat faces, and is fitted to no case, but wasn't built blind to any. Growth counted, self-limited or not, at any temperature that the paper tried, unless one foreign solid stayed favoured. The figures are rev-vdW-DF2's. Its new cases are too few for a pass. Of 6 processes that grew the metal, it grew it in 3, but all of those are just old cases with one more dose. In 6 that grew an oxide or a nitride, it grew no metal, but nothing else either. For 7 precursors, its temperatures of decomposition were a mean 219 K from the published ones (42% of the absolute temperature; +162 K with its sign), or 120 K (23%; +40 K) if their carbon can become graphite, against 85 K for guessing their median. Many of the published ones are only upper bounds, and one is disputed. On the old cases, which are no test of the changes, it grew the metal in 19 of the 24 that did (RPBE in 4, and rev-vdW-DF2 in 2 if every adsorbate crowds every other), and wrongly in 3 of the 11 that didn't. It was off by 78 K (16%; +58 K) in 18 lowest reported temperatures of growth, against 47 K for guessing, and by 267 K (50%; +255 K) in 8 of decomposition, or 126 K (24%; +37 K) with graphite, against 86 K. Temperatures outside 50 to 650 °C count as those ends, and without graphite 9 of the 15 precursors didn't decompose below 650 °C. Most of the processes that grew the metal burn the ligands of Ru, Rh or Ir, and none confirms the model's growth from a chloride, or of a silicide or an aluminide.", "The model also missed our pass mark on published processes for Co, Cu, Ni, Pt, W and four nitrides, with no silicide or aluminide among them. They were listed beforehand, but the model was then changed after runs on closely related cycles, and a few weren't calculated. In rev-vdW-DF2 it grew the metal in 13 of 15 that did (7 if every adsorbate crowds every other, and 4 in RPBE), though two of those were only a Cu precursor's own decomposition. The count stayed at 13 until more of nitrogen's steps were added, which made it 14, but that came after these results had been seen, so the gain is no test. It grew the metal in just 2 of 12 more that had been set aside as poorer tests. It grew a conducting nitride in 2 of 10 that did, and only from 450 °C. Of 28 that gave an oxide, another nitride or nothing, it wrongly grew the conductor in 11 (4 with that crowding), and nothing in 14. With O₂ or O₃ as the only co-reactant, all 12 processes of Co, Cu, Ni and W really gave oxides, but it gave the metal in 7. It was off by a mean 122 K (23% of the absolute temperature; +89 K with its sign) in 11 lowest reported temperatures of growth, most of all on the nitrides, against 79 K for guessing their median. In 11 temperatures of decomposition, many only bounds and none on Cu or Ni, it was off by 264 K (51%; +264 K), or 135 K (26%; +84 K) with graphite, against 66 K. Those figures count as 650 °C the 2 that didn't grow below that, and the 7 that didn't decompose (1 with graphite).", "Against the tabulated enthalpies of 26 whole reactions of 12 precursors (halides, carbonyls and RuO₄), for each molecule of precursor, the mean absolute error was 1.57 eV (47% of the mean size) in rev-vdW-DF2, 1.59 (47%) in r²SCAN+rVV10, 1.94 (57%) in optB88-vdW and 1.76 (52%) in RPBE. Every one was too far uphill in every method, so the methods' spread doesn't show this error. VASP repeated three of them in all but RPBE, and was a further 0.05 to 0.36 eV uphill (2% to 13% of the error). In rev-vdW-DF2, 93 differences between them of over 0.3 eV (5.1 on average) were 15% off, and 95% had the right sign. So rev-vdW-DF2 missed our pass mark (0.5 eV and 15%). For 3 that burn two precursors' ligands, the mean absolute error was 5.53 eV (8.9% of the mean size) in rev-vdW-DF2, 4.46 (7.1%) in r²SCAN+rVV10, 5.67 (9.1%) in optB88-vdW and 4.88 (7.8%) in RPBE. So rev-vdW-DF2 missed our pass mark (the same).", "Against 15 barriers of small molecules on Ru, Rh, Ir and NiAl, derived from measurements (three are those of functionals that match molecular beams, one of them RPBE), the mean absolute error was 0.41 eV (46% of the mean size) in rev-vdW-DF2, 0.50 (55%) in r²SCAN+rVV10, 0.35 (39%) in optB88-vdW and 0.16 (18%) in RPBE. On average rev-vdW-DF2 put the 7 from the gas 0.56 eV (77%) too low, the 5 splittings on the surface 0.29 eV (31%) too low and the 3 recombinations 0.28 eV (22%) too high. In rev-vdW-DF2, 29 differences between them of over 0.2 eV (0.87 on average) were 58% off, and 86% had the right sign. So rev-vdW-DF2 missed our pass mark (0.2 eV and 25%, with differences under 50% off and 85% right in sign). RPBE met it. Trends between faces are barely tested. No measured case had a halogen, a precursor or a large ligand, or was on Mo or a silicide.", "Against 9 binding energies of H, O and small molecules on Ru, Rh and Ir, derived from measurements, the mean absolute error was 0.33 eV (29% of the mean size) in rev-vdW-DF2, 0.49 (43%) in r²SCAN+rVV10, 0.33 (29%) in optB88-vdW and 0.29 (25%) in RPBE. In rev-vdW-DF2, all of them were too strong. RPBE's error is mostly that of NH₃ and two alkanes, which it binds too weakly or not at all. In rev-vdW-DF2, 7 differences between them of over 0.2 eV (0.61 on average) were 25% off, and 100% had the right sign. So rev-vdW-DF2 missed our pass mark (0.2 eV and 25%, with differences under 50% off and 85% right in sign). Trends between faces are barely tested. No measured case had a halogen, a precursor or a large ligand, or was on Mo or a compound."], "this_network": {"fragments": 67, "steps": {"with a saddle": 132, "with an estimated top": 1}, "layers": 17}, "how_steps_are_given": "Each functional's list is the reaction energy and the barrier (electronic, in eV), and log10 of the rate constant per second at 200, 300 and 400 °C. All are for the bare face, and count from reactants that lie apart, so crowding changes them. A rate is the constant times each reactant's coverage, and a landing's is for one site at its dose's pressure. The bonds and the prefactor are rev-vdW-DF2's, and the prefactor goes with the electronic barrier at 300 °C. The lists of fastest steps rank only scissions, chosen transfers and desorption, and not additions or most other reverse steps, which may be faster.", "cycle": {"simulation": "rev-vdW-DF2's at 200 °C", "outcome": "self-limited growth", "its last cycle's balance for each Ni atom, to two figures, without traces but with side reactions, which an endless supply of gas can make huge": "Ni(CH2CHCH2)2(g) + 5.6 O2(g) → Ni(s) + 5.2 CO2(g) + 0.25 C2H2(g) + 0.32 CO(g) + 4.2 H2(g) + 0.57 H2O(g)", "doubt": "For its gases to leave at 200 °C, the model's crowding has to weaken their binding: C2H2's by at least 1.1 eV. On a real face they may stay, or react in another way.", "route": "One closed route along that cycle's net flows, for one unit of Ni. Others run beside it, so its net reaction needn't be the balance. On balance this route takes up no NH3.", "net": {"reaction": "Ni(CH2CHCH2)2(g) + 6 O2(g) → Ni(s) + 6 CO2(g) + 5 H2(g)", "electronic energy, and free energy at 200, 300 and 400 °C with each gas at 1 bar, in eV": {"rev-vdW-DF2": [-24.52, -27.14, -27.55, -27.97], "r²SCAN+rVV10": [-23.93, -26.55, -26.96, -27.39], "optB88-vdW": [-24.65, -27.28, -27.69, -28.11], "RPBE": [-23.97, -26.6, -27.01, -27.43]}, "agreement": "The functionals agree on the sign at 300 °C, where they differ by up to 0.73 eV, or 3% of its mean size.", "by_other_methods": {"about": "Enthalpy at 298 K, partly from measurement. The gases and the solid's free atoms are in each method, in Gaussians, with rev-vdW-DF2's vibrations. The atoms condense by their elements' measured enthalpies of sublimation (CRC Handbook, 2000), and a compound forms from its elements in rev-vdW-DF2. It has no spin–orbit coupling, whose lowering of a heavy atom would put deposition further downhill. No rate or simulation uses it. Against the tabulated enthalpies of 12 reductions of gaseous halides and oxides by H₂, the mean absolute error was 0.46 eV (20% of the mean size) in ωB97M-V, 0.55 (23%) in ωB97M(2) and 0.35 (15%) in CCSD(T). So ωB97M-V missed our pass mark (0.5 eV and 15%). On the 26 reactions by which the slabs' methods were checked, the mean absolute error was 0.72 eV (21% of the mean size) in ωB97M-V, 0.85 (25%) in ωB97M(2) and 0.32 (9.4%) in CCSD(T). On the 3 that burn ligands, the mean absolute error was 1.68 eV (2.7% of the mean size) in ωB97M-V, 1.68 (2.7%) in ωB97M(2) and 0.32 (2.1%) in CCSD(T) (on the 1 that gave a value). No scored case had Rh or Ir. The double hybrid ωB97M(2) can break down on Ni and Co complexes: it gives 4.0 eV for Ni(CO)4 → Ni + 4 CO, over twice CCSD(T)'s 1.9. No scored case had Co.", "enthalpy_at_25_°C_eV": {"CCSD(T)": -26.04, "ωB97M-V": -26.39, "ωB97M(2)": -24.89}}}, "doses": [{"dose": "Ni(CH2CHCH2)2", "sum": "Ni(CH2CHCH2)2(g) → Ni(s) + 7/2 H2(g) + 3 CHC*", "steps": [{"step": "Ni(CH2CHCH2)2(g) → Ni(CH2CHCH2)2*", "rev-vdW-DF2": [-2.07, 0.0, 3.8, 3.8, 3.8], "r²SCAN+rVV10": [-2.34, 0.0, 3.8, 3.8, 3.8], "optB88-vdW": [-1.94, 0.0, 3.8, 3.8, 3.8], "RPBE": [-0.03, 0.0, -0.3, -0.4, -0.4]}, {"step": "Ni(CH2CHCH2)2* → Ni(CH2CHCH2)* + CH2CHCH2*", "note": "Its top is the highest of several saddles.", "rev-vdW-DF2": [-0.16, 0.36, 9.3, 10.0, 10.5], "r²SCAN+rVV10": [-0.11, 0.38, 9.1, 9.8, 10.3], "optB88-vdW": [-0.21, 0.27, 10.2, 10.7, 11.1], "RPBE": [-0.51, 0.33, 9.6, 10.3, 10.7], "bonds_at_the_saddle": "Ni–C 3.30 Å", "log10_prefactor": 13.1}, {"step": "Ni(CH2CHCH2)* → Ni* + CH2CHCH2*", "rev-vdW-DF2": [0.11, 0.42, 7.8, 8.5, 9.0], "r²SCAN+rVV10": [-0.05, 0.32, 8.9, 9.4, 9.8], "optB88-vdW": [0.26, 0.46, 7.4, 8.1, 8.7], "RPBE": [0.72, 0.9, 2.7, 4.3, 5.4], "bonds_at_the_saddle": "Ni–C 2.65 Å", "log10_prefactor": 12.2}, {"step": "CH2CHCH2* → CH2CHCH* + H*", "times": "2", "rev-vdW-DF2": [0.0, 0.55, 8.3, 9.1, 9.7], "r²SCAN+rVV10": [0.01, 0.59, 7.9, 8.8, 9.4], "optB88-vdW": [0.04, 0.6, 7.8, 8.7, 9.4], "RPBE": [0.07, 0.62, 7.5, 8.5, 9.2], "bonds_at_the_saddle": "C–H 1.75 Å", "log10_prefactor": 14.0}, {"step": "CH2CHCH* → CHCHCH* + H*", "times": "2", "rev-vdW-DF2": [-0.13, 0.45, 9.5, 10.1, 10.6], "r²SCAN+rVV10": [-0.06, 0.5, 8.9, 9.7, 10.3], "optB88-vdW": [-0.11, 0.49, 9.0, 9.8, 10.3], "RPBE": [-0.05, 0.51, 8.8, 9.6, 10.2], "bonds_at_the_saddle": "C–H 1.70 Å", "log10_prefactor": 14.1}, {"step": "CHCHCH* → C2H2* + CH*", "times": "2", "rev-vdW-DF2": [-0.28, 0.75, 5.2, 6.6, 7.6], "r²SCAN+rVV10": [-0.17, 0.81, 4.7, 6.1, 7.1], "optB88-vdW": [-0.23, 0.83, 4.5, 6.0, 7.0], "RPBE": [-0.25, 0.81, 4.7, 6.1, 7.2], "bonds_at_the_saddle": "C–C 1.98 Å", "log10_prefactor": 13.2}, {"step": "2 CH* → C2H2*", "rev-vdW-DF2": [-0.32, 0.75, 5.0, 6.5, 7.4], "r²SCAN+rVV10": [-0.52, 0.66, 6.0, 7.3, 8.1], "optB88-vdW": [-0.28, 0.78, 4.6, 6.1, 7.2], "RPBE": [-0.31, 0.78, 4.7, 6.2, 7.2], "bonds_at_the_saddle": "C–C 1.90 Å", "log10_prefactor": 13.0}, {"step": "C2H2* → CHC* + H*", "times": "3", "rev-vdW-DF2": [0.31, 1.13, 2.9, 4.8, 6.1], "r²SCAN+rVV10": [0.29, 1.13, 2.9, 4.8, 6.2], "optB88-vdW": [0.34, 1.17, 2.4, 4.4, 5.8], "RPBE": [0.39, 1.24, 1.7, 3.9, 5.3], "bonds_at_the_saddle": "C–H 1.77 Å", "log10_prefactor": 14.7}, {"step": "2 H* → H2*, with no saddle by assumption", "times": "7/2", "note": "Many starts of H2* fell apart as they relaxed on the learned potential PET-MAD, so the simulation lets it split and rejoin with no saddle, beside any path that has one. DFT didn't test that.", "reaction_energy_eV": {"rev-vdW-DF2": 0.82, "r²SCAN+rVV10": 0.85, "optB88-vdW": 0.79, "RPBE": 0.76}}, {"step": "H2* → H2(g)", "times": "7/2", "rev-vdW-DF2": [0.26, 0.26, 11.8, 12.2, 12.4], "r²SCAN+rVV10": [0.35, 0.35, 10.9, 11.4, 11.7], "optB88-vdW": [0.2, 0.2, 12.5, 12.7, 12.9], "RPBE": [0.0, 0.0, 13.0, 13.1, 13.1], "log10_prefactor": 14.4}, {"step": "Ni* → Ni(s)", "reaction_energy_eV": {"rev-vdW-DF2": -1.17, "r²SCAN+rVV10": -1.26, "optB88-vdW": -1.11, "RPBE": -1.05}}]}, {"dose": "O2", "sum": "6 O2(g) + 3 CHC* → 6 CO2(g) + 3/2 H2(g)", "steps": [{"step": "O2(g) → O2*", "times": "6", "rev-vdW-DF2": [-1.67, 0.0, 5.2, 5.1, 5.1], "r²SCAN+rVV10": [-1.82, 0.0, 5.2, 5.1, 5.1], "optB88-vdW": [-1.73, 0.0, 5.2, 5.1, 5.1], "RPBE": [-0.91, 0.0, 5.2, 5.1, 5.1]}, {"step": "O2* → 2 O*, with no saddle by assumption", "times": "6", "note": "Many starts of O2* fell apart as they relaxed on the learned potential PET-MAD, so the simulation lets it split and rejoin with no saddle, beside any path that has one. DFT didn't test that.", "reaction_energy_eV": {"rev-vdW-DF2": -3.28, "r²SCAN+rVV10": -3.46, "optB88-vdW": -3.27, "RPBE": -3.09}}, {"step": "CHC* + O* → CHCO*", "times": "3", "rev-vdW-DF2": [0.09, 1.81, -5.9, -2.6, -0.2], "r²SCAN+rVV10": [0.19, 1.97, -7.6, -4.0, -1.4], "optB88-vdW": [0.12, 1.82, -6.0, -2.7, -0.3], "RPBE": [-0.1, 1.78, -5.6, -2.3, 0.0], "bonds_at_the_saddle": "C–O 1.85 Å", "log10_prefactor": 13.3}, {"step": "CHCO* → CO* + CH*", "times": "3", "rev-vdW-DF2": [-0.83, 0.31, 10.2, 10.8, 11.2], "r²SCAN+rVV10": [-0.58, 0.49, 8.3, 9.2, 9.8], "optB88-vdW": [-0.88, 0.3, 10.3, 10.9, 11.2], "RPBE": [-0.91, 0.24, 10.9, 11.4, 11.7], "bonds_at_the_saddle": "C–C 1.80 Å", "log10_prefactor": 13.5}, {"step": "CH* + O* → HCO*", "times": "3", "rev-vdW-DF2": [0.52, 1.46, -2.2, 0.5, 2.4], "r²SCAN+rVV10": [0.6, 1.5, -2.7, 0.2, 2.1], "optB88-vdW": [0.49, 1.47, -2.3, 0.4, 2.4], "RPBE": [0.38, 1.47, -2.3, 0.5, 2.4], "bonds_at_the_saddle": "C–O 1.78 Å", "log10_prefactor": 13.4}, {"step": "HCO* → CO* + H*", "times": "3", "rev-vdW-DF2": [-1.26, 0.21, 11.3, 11.7, 11.9], "r²SCAN+rVV10": [-1.22, 0.16, 11.8, 12.1, 12.2], "optB88-vdW": [-1.21, 0.25, 10.9, 11.3, 11.6], "RPBE": [-1.31, 0.22, 11.2, 11.6, 11.8], "bonds_at_the_saddle": "C–H 1.17 Å", "log10_prefactor": 13.5}, {"step": "CO* + O* → CO2*", "times": "6", "rev-vdW-DF2": [1.13, 1.62, -3.8, -0.8, 1.4], "r²SCAN+rVV10": [1.22, 1.52, -2.7, 0.1, 2.1], "optB88-vdW": [1.07, 1.62, -3.7, -0.7, 1.4], "RPBE": [0.49, 1.59, -3.4, -0.5, 1.6], "bonds_at_the_saddle": "O–C 1.59 Å", "log10_prefactor": 13.5}, {"step": "CO2* → CO2(g)", "times": "6", "rev-vdW-DF2": [0.15, 0.15, 12.5, 12.6, 12.7], "r²SCAN+rVV10": [0.22, 0.22, 11.8, 12.0, 12.2], "optB88-vdW": [0.21, 0.21, 11.9, 12.1, 12.3], "RPBE": [-0.08, 0.0, 13.0, 13.1, 13.1], "log10_prefactor": 14.0}, {"step": "2 H* → H2*, with no saddle by assumption", "times": "3/2", "values": "as above"}, {"step": "H2* → H2(g)", "times": "3/2", "values": "as above"}]}]}, "competing_reactions": {"fastest_steps_of_each_reactant_and_ligand": {"Ni(CH2CHCH2)2*": [{"step": "Ni(CH2CHCH2)2* → Ni(CH2CHCH2)* + CH2CHCH2*", "values": "as above"}, {"step": "Ni(CH2CHCH2)2* → Ni(CH2CHCH2)(CH2CHCH)* + H*", "rev-vdW-DF2": [-0.48, 0.53, 8.9, 9.7, 10.3], "r²SCAN+rVV10": [-0.52, 0.54, 8.9, 9.7, 10.3], "optB88-vdW": [-0.47, 0.57, 8.6, 9.4, 10.0], "RPBE": [-0.61, 0.6, 8.2, 9.2, 9.8], "bonds_at_the_saddle": "C–H 1.74 Å", "log10_prefactor": 14.4}, {"step": "Ni(CH2CHCH2)2* + O* → Ni(CH2CHCH2)(CH2CHCH)* + OH*", "rev-vdW-DF2": [-0.25, 1.07, 3.3, 5.0, 6.3], "r²SCAN+rVV10": [-0.49, 0.9, 5.1, 6.5, 7.6], "optB88-vdW": [-0.29, 1.09, 3.1, 4.9, 6.2], "RPBE": [-0.43, 1.1, 2.9, 4.8, 6.1], "bonds_at_the_saddle": "C–H 1.44 Å, H–O 1.27 Å", "log10_prefactor": 14.5}, {"step": "Ni(CH2CHCH2)2* → Ni(CH2CHCH2)2(g)", "rev-vdW-DF2": [2.07, 2.07, -4.6, -0.7, 2.0], "r²SCAN+rVV10": [2.34, 2.34, -7.5, -3.1, 0.0], "optB88-vdW": [1.94, 1.94, -3.2, 0.5, 3.0], "RPBE": [0.03, 0.03, 13.0, 13.1, 13.1], "log10_prefactor": 17.6}], "O2*": [{"step": "O2* → 2 O*", "rev-vdW-DF2": [-3.28, 0.04, 12.4, 12.4, 12.5], "r²SCAN+rVV10": [-3.46, 0.01, 12.7, 12.7, 12.7], "optB88-vdW": [-3.27, 0.04, 12.3, 12.4, 12.4], "RPBE": [-3.09, 0.07, 12.0, 12.1, 12.2], "bonds_at_the_saddle": "O–O 1.51 Å", "log10_prefactor": 12.7}, {"step": "O2* → O2(g)", "rev-vdW-DF2": [1.67, 1.67, -0.8, 2.2, 4.2], "r²SCAN+rVV10": [1.82, 1.82, -2.5, 0.8, 3.1], "optB88-vdW": [1.73, 1.73, -1.4, 1.7, 3.8], "RPBE": [0.91, 0.91, 7.3, 8.9, 10.0], "log10_prefactor": 16.9}], "NH3*": [{"step": "NH3* → NH3(g)", "rev-vdW-DF2": [0.98, 0.98, 5.8, 7.3, 8.4], "r²SCAN+rVV10": [1.05, 1.05, 5.0, 6.7, 7.9], "optB88-vdW": [0.99, 0.99, 5.7, 7.3, 8.4], "RPBE": [0.47, 0.47, 11.1, 11.8, 12.2], "log10_prefactor": 15.9}, {"step": "NH3* + N* → NH2* + NH*", "rev-vdW-DF2": [-0.27, 0.93, 3.7, 5.1, 6.2], "r²SCAN+rVV10": [-0.42, 0.9, 4.0, 5.3, 6.3], "optB88-vdW": [-0.25, 0.94, 3.6, 5.1, 6.1], "RPBE": [-0.13, 0.98, 3.1, 4.7, 5.7], "bonds_at_the_saddle": "N–H 1.16 Å, N–H 1.55 Å", "log10_prefactor": 13.3}, {"step": "NH3* + O* → NH2* + OH*", "rev-vdW-DF2": [0.24, 1.02, 3.0, 4.7, 5.9], "r²SCAN+rVV10": [-0.02, 0.79, 5.3, 6.7, 7.6], "optB88-vdW": [0.25, 1.0, 3.1, 4.8, 6.1], "RPBE": [0.4, 1.07, 2.4, 4.3, 5.6], "bonds_at_the_saddle": "N–H 2.39 Å, H–O 0.98 Å", "log10_prefactor": 13.6}, {"step": "NH3* → NH2* + H*", "rev-vdW-DF2": [0.02, 1.26, 0.5, 2.5, 4.0], "r²SCAN+rVV10": [-0.06, 1.28, 0.3, 2.4, 3.9], "optB88-vdW": [0.07, 1.32, -0.2, 2.0, 3.5], "RPBE": [0.22, 1.45, -1.5, 0.9, 2.6], "bonds_at_the_saddle": "N–H 1.50 Å", "log10_prefactor": 13.6}], "CH2CHCH2*": [{"step": "CH2CHCH2* → CH2CHCH* + H*", "values": "as above"}, {"step": "CH2CHCH2* + O* → CH2CHCH* + OH*", "rev-vdW-DF2": [0.22, 1.23, 1.1, 3.2, 4.7], "r²SCAN+rVV10": [0.05, 1.14, 2.0, 3.9, 5.3], "optB88-vdW": [0.23, 1.28, 0.6, 2.7, 4.3], "RPBE": [0.25, 1.26, 0.8, 2.9, 4.4], "bonds_at_the_saddle": "C–H 1.44 Å, H–O 1.28 Å", "log10_prefactor": 14.0}]}, "the_precursor_alone": {"about": "One dose and purge of the precursor on the clean face at 400 °C, in rev-vdW-DF2's simulation.", "gases_given_off_less_taken_up_per_nm2": {"C2H2(g)": 24, "H2(g)": 24, "Ni(CH2CHCH2)2(g)": -9.5}, "left_on_each_nm2": {"C2*": 4.7, "C*": 0.093}, "one_of_its_routes": "Ni(CH2CHCH2)2(g) → Ni(s) + 3 C2H2(g) + 2 H2(g)", "steps": [{"step": "Ni(CH2CHCH2)2(g) → Ni(CH2CHCH2)2*", "values": "as above"}, {"step": "Ni(CH2CHCH2)2* → Ni(CH2CHCH2)(CH2CHCH)* + H*", "values": "as above"}, {"step": "Ni(CH2CHCH2)(CH2CHCH)* → Ni(CH2CHCH2)* + CH2CHCH*", "rev-vdW-DF2": [0.31, 0.48, 7.5, 8.3, 8.9], "r²SCAN+rVV10": [0.43, 0.43, 8.3, 8.9, 9.4], "optB88-vdW": [0.3, 0.52, 7.1, 7.9, 8.6], "RPBE": [0.16, 0.76, 4.6, 5.9, 6.8], "bonds_at_the_saddle": "Ni–C 3.12 Å", "log10_prefactor": 12.5}, {"step": "Ni(CH2CHCH2)* → Ni* + CH2CHCH2*", "values": "as above"}, {"step": "CH2CHCH2* → CH2CHCH* + H*", "values": "as above"}, {"step": "CH2CHCH* → CHCHCH* + H*", "times": "2", "values": "as above"}, {"step": "CHCHCH* → C2H2* + CH*", "times": "2", "values": "as above"}, {"step": "2 CH* → C2H2*", "values": "as above"}, {"step": "C2H2* → C2H2(g)", "times": "3", "rev-vdW-DF2": [2.83, 2.83, -12.8, -7.6, -4.0], "r²SCAN+rVV10": [2.99, 2.99, -14.6, -9.1, -5.3], "optB88-vdW": [2.65, 2.65, -10.9, -6.1, -2.7], "RPBE": [1.99, 1.99, -3.9, -0.3, 2.2], "log10_prefactor": 17.2}, {"step": "2 H* → H2*, with no saddle by assumption", "times": "2", "values": "as above"}, {"step": "H2* → H2(g)", "times": "2", "values": "as above"}, {"step": "Ni* → Ni(s)", "values": "as above"}]}, "by_thermodynamics": {"about": "Each reactant's most favourable overall reaction by itself or with the film, whatever its rate, among the calculated solids and this network's gases, by rev-vdW-DF2's free energy at 300 °C.", "Ni(CH2CHCH2)2": {"reaction": "Ni(CH2CHCH2)2(g) → Ni(s) + 7/2 C(s) + 5/2 CH4(g)", "electronic energy, and free energy at 200, 300 and 400 °C with each gas at 1 bar, in eV": {"rev-vdW-DF2": [-3.86, -4.63, -4.77, -4.91], "r²SCAN+rVV10": [-4.01, -4.77, -4.92, -5.06], "optB88-vdW": [-3.89, -4.66, -4.8, -4.94], "RPBE": [-3.27, -4.04, -4.18, -4.32]}, "agreement": "The functionals agree on the sign at 300 °C, where they differ by up to 0.74 eV, or 16% of its mean size."}, "O2": {"reaction": "2 Ni(s) + O2(g) → 2 NiO(s)", "electronic energy, and free energy at 200, 300 and 400 °C with each gas at 1 bar, in eV": {"rev-vdW-DF2": [-2.99, -2.14, -1.96, -1.79], "r²SCAN+rVV10": [-5.02, -4.16, -3.99, -3.82], "optB88-vdW": [-3.4, -2.54, -2.37, -2.2], "RPBE": [-2.08, -1.22, -1.05, -0.88]}, "agreement": "The functionals agree on the sign at 300 °C, where they differ by up to 2.94 eV, or 126% of its mean size."}, "NH3": {"reaction": "NH3(g) → 3/2 H2(g) + 1/2 N2(g)", "electronic energy, and free energy at 200, 300 and 400 °C with each gas at 1 bar, in eV": {"rev-vdW-DF2": [0.84, -0.01, -0.12, -0.24], "r²SCAN+rVV10": [0.99, 0.14, 0.03, -0.09], "optB88-vdW": [0.77, -0.08, -0.19, -0.31], "RPBE": [0.8, -0.05, -0.16, -0.28]}, "agreement": "The functionals disagree on the sign at 300 °C, where they differ by up to 0.22 eV, or 176% of its mean size."}}, "decomposition_in_the_gas": {"method": "Single points in Gaussian bases in our DFT code, on PBE0-D3(BJ) structures, for the single steps that a search with the learned potential OrbMol-v2 found likeliest. Saddles have transition-state theory's rates, and bonds that break without one a ceiling, from rejoining at every collision. The rates are for 10 Pa of the vapour in 100 Pa of N2, and are forward ones alone, so less is lost where the products rejoin. Surfaces, chains and routes of several steps aren't counted, and can be far faster. Against 5 measured rates of silanes' and aluminium alkyls' eliminations at high pressure, the rates were off by a mean factor of 18.1 in ωB97M-V, 19.8 in PBE0-D3(BJ) and 86.0 in r²SCAN-D4. As free-energy barriers, in ωB97M-V, 8 differences between them of over 0.2 eV (0.68 on average) were 29% off, and 100% had the right sign. So ωB97M-V missed our pass mark (tenfold, with differences under 50% off and 85% right in sign). No transition metal's rate was checked, nor the slowing at low pressure. These rates aren't in the simulation.", "Ni(CH2CHCH2)2": {"fastest_at_400_°C": "Ni(CH2CHCH2)2 → Ni + CH2CHCH2CH2CHCH2", "doubts": ["Some of these results are doubtful; see the notes after them."], "log10 of a ceiling on the calculated channels' forward rate per second at 200, 300 and 400 °C": {"ωB97M-V": [-9.1, -4.5, -1.2], "PBE0-D3(BJ)": [-11.0, -6.0, -2.5], "r²SCAN-D4": [-18.6, -11.8, -7.0], "ωB97M(2)": [-25.7, -17.7, -12.1], "CCSD(T)": [-18.4, -12.1, -7.7]}, "notes_on_the_results": {"doubts": ["The fastest channel, Ni(CH2CHCH2)2 → Ni + CH2CHCH2CH2CHCH2, needs a change of spin, so its real rate may be lower by many powers of ten.", "ωB97M-V's energy of Ni(CH2CHCH2)2 → Ni + CH2CHCH2CH2CHCH2 is 84 kJ/mol below CCSD(T)'s 334 (both electronic), so the main value is unsure.", "The energy of Ni(CH2CHCH2)2 → Ni + CH2CHCH2CH2CHCH2 by ωB97M(2) lies 66 kJ/mol outside the other functionals' 250 to 357 (all electronic). Either side may be wrong."]}}, "O2": {"fastest_at_400_°C": "O2 → 2 O", "log10 of a ceiling on the calculated channels' forward rate per second at 200, 300 and 400 °C": {"ωB97M-V": [-48.3, -38.7, -32.0], "PBE0-D3(BJ)": [-49.1, -39.4, -32.5], "r²SCAN-D4": [-51.4, -41.2, -34.1], "ωB97M(2)": [-47.9, -38.4, -31.7], "CCSD(T)": [-45.8, -36.6, -30.2]}}, "NH3": {"fastest_at_400_°C": "NH3 → NH2 + H", "log10 of a ceiling on the calculated channels' forward rate per second at 200, 300 and 400 °C": {"ωB97M-V": [-38.2, -29.6, -23.6], "PBE0-D3(BJ)": [-36.8, -28.6, -22.7], "r²SCAN-D4": [-36.3, -28.1, -22.3], "ωB97M(2)": [-38.4, -29.8, -23.8], "CCSD(T)": [-37.9, -29.4, -23.5]}}}}, "simulated_growth": {"about": "Simulated every 25 °C. Growth is the metal's atoms a nm² in the last cycle, and counts from 0.15. It's unlimited, as in chemical vapour deposition, if it's over 30 or if a dose of the precursor by itself still deposits over a quarter as much after 200 to 1,900 s of it, on the shared steps, which lack any traps or routes that this cycle's add. That deposit may then still be changing, by tenfold or more. What one reactant deposits otherwise is named at about that share, and etching is a net loss of the metal. Such rates assume an endless supply of gas. Self-limited growth needn't be saturated, since the cycle may clear the residues that stop a reactant by itself. A window is where growth is self-limited, the metal's share of the deposit is within 9 at.% of the film's, the precursor doesn't go on depositing with its residues, and no foreign solid is named. One is named only if it's favoured at the end of every dose (in unlimited growth, of the precursor's), among the elements and the incomplete set of compounds, nearly all binary, that were calculated. The face also has to hold over one atom a nm² of each of its foreign elements, even if only in whole ligands, so a solid may be favoured within a window too. Of several, the one that gains most for each of its atoms is named, though another may be more stable. Wherever growth passed those tests as self-limited, up to five cycles were also run with the precursor's dose 100 times as long, and likewise with that of any co-reactant with Al or Zn. The precursor's part of a deposit is its metal, and that co-reactant's is all the rest. Unless that part was then under 4.5 atoms a nm², or under 7.5 times the usual growth, whole runs followed with the dose 10 and 100 times as long, and one that swings gives its mean. A rise from one length to the next is steep if each usual dose's length adds over 0.15 atoms a nm², and over a quarter of the usual growth. Growth doesn't count as self-limited where that part passes 45 atoms a nm² (80 for the precursor on a metal, with a co-reactant of Si or B, or with one of Al or Zn where the precursor alone deposits under 0.15) with or after a steep rise, even if it then levels off. Where the hundredfold dose gave under 45, but over 13.5 and over 22.5 times the usual growth, a dose 1,000 times as long was run too, which counts only if its own rise is steep. All those runs start from the clean face, which a longer dose can poison sooner, so a rise can be missed. The amounts are given up to 400 °C, and not for the further runs. All four functionals put every checked deposition from a halide, a carbonyl or RuO4 too far uphill, by about half of its enthalpy's mean size, so a lack of growth, or etching, may be false even where they agree.", "doubt": "With no Hubbard U, rev-vdW-DF2 forms NiO from its elements with a static energy of -1.50 eV, 40% less in size than r²SCAN+rVV10's -2.51, so it may miss an oxide. The precursor's carbon has no sink in the model's main runs, so any that stays shuts the face, and limits the growth by assumption. A lack of deposition by the precursor alone, or a window's upper end, is therefore no sign that it's stable. In the other limit, if its carbon can also become graphite with no barrier, which may be too easy, the precursor alone first goes on depositing at 150 °C in rev-vdW-DF2. Only bare C atoms and chains become graphite, so any other fragments can jam the face, and delay that by over 100 K. NiO leaves as fast as its vapour pressure in the model allows at 550 to 650 °C in RPBE. That rate is an upper bound, and the pressure can be several powers of ten off, so any etching, onset or end of growth there is unsure. Near or below the simulated amounts of O*, DFT's layers rebuild the face or react, so their saturation is unsure, and a real face may go on reacting. Whether rev-vdW-DF2 has a window rests on which adsorbates are assumed to crowd each other.", "rev-vdW-DF2": {"outcomes": {"50 to 100 °C": "no growth of Ni, with solid C favoured", "125 °C": "no growth of Ni, with solid NiO favoured", "150 to 250 °C": "self-limited growth", "275 to 400 °C": "unlimited growth, with solid C favoured", "425 to 475 °C": "unlimited growth, with solid C favoured; the precursor by itself deposits more if its residues can form Ni3C (which is unstable to its elements at 300 °C, and so stands for an impure film)", "500 to 650 °C": "unlimited growth, with solid C favoured"}, "°C": [100, 150, 200, 250, 300, 350, 400], "Ni in a cycle": [0, 2.0, 2.2, 2.7, 4.3, 7.5, 11], "Ni from the precursor alone, with no sink for its carbon": [0, 0.011, 0.11, 0.49, 1.3, 3.2, 7.0], "Ni from the precursor alone, if its residues can form solids, and its carbon graphite, with no barrier": [0, 0.76, 9.8, 160, 1800, 14000, 76000], "atoms a nm² in a cycle with longer doses of Ni(CH2CHCH2)2": {"225 °C": {"times as long": [1, 10, 100], "Ni": [2.4, 5.4, 35]}, "250 °C": {"times as long": [1, 10, 100], "Ni": [2.7, 8.7, 68]}}, "C left in broken ligands by its first dose": [10, 11, 9.6, 9.5, 9.5, 9.5, 9.5], "at_125_°C_where_the_cycles_give_no_growth": {"left_on_each_nm2": {"O*": 10, "NiO(CH2CHCH2)*": 3.1}, "most_limiting_step": "The face is still slowly filling with C, of which the doses remove less than they bring."}}, "r²SCAN+rVV10": {"outcomes": {"50 to 150 °C": "no growth of Ni, with solid NiO favoured", "175 to 200 °C": "self-limited growth, with solid NiO favoured", "225 to 300 °C": "self-limited growth", "325 °C": "growth; the deposit rises steeply with a longer dose of Ni(CH2CHCH2)2, to several layers", "350 to 650 °C": "unlimited growth, with solid C favoured"}, "°C": [100, 150, 200, 250, 300, 350, 400], "Ni in a cycle": [0, 0, 2.1, 2.1, 2.3, 3.4, 4.2], "Ni from the precursor alone, with no sink for its carbon": [0, 0, 0.0081, 0.043, 0.26, 1.2, 2.2], "Ni from the precursor alone, if its residues can form solids, and its carbon graphite, with no barrier": [0, 0.62, 8.5, 140, 1700, 13000, 74000], "atoms a nm² in a cycle with longer doses of Ni(CH2CHCH2)2": {"275 °C": {"times as long": [1, 10, 100], "Ni": [2.0, 4.0, 25]}, "300 °C": {"times as long": [1, 10, 100], "Ni": [2.3, 7.4, 57]}, "325 °C": {"times as long": [1, 10, 100], "Ni": [3.0, 13, 110]}}, "C left in broken ligands by its first dose": [10, 11, 9.7, 9.5, 9.5, 9.5, 9.5], "at_150_°C_where_the_cycles_give_no_growth": {"left_on_each_nm2": {"O*": 12, "NiO(CH2CHCH2)*": 3.1}}}, "optB88-vdW": {"outcomes": {"50 to 125 °C": "no growth of Ni, with solid NiO favoured", "150 to 200 °C": "self-limited growth", "225 °C": "growth; the deposit rises steeply with a longer dose of Ni(CH2CHCH2)2, to several layers", "250 to 650 °C": "unlimited growth, with solid C favoured"}, "°C": [100, 150, 200, 250, 300, 350, 400], "Ni in a cycle": [0, 2.0, 2.7, 5.1, 19, 53, 79], "Ni from the precursor alone, with no sink for its carbon": [0, 0.051, 0.25, 2.0, 14, 46, 75], "Ni from the precursor alone, if its residues can form solids, and its carbon graphite, with no barrier": [0.0069, 0.29, 5.3, 67, 790, 6300, 36000], "atoms a nm² in a cycle with longer doses of Ni(CH2CHCH2)2": {"200 °C": {"times as long": [1, 10, 100], "Ni": [2.7, 5.8, 36]}, "225 °C": {"times as long": [1, 10, 100], "Ni": [3.3, 12, 100]}}, "C left in broken ligands by its first dose": [13, 11, 9.5, 9.5, 9.5, 9.5, 9.5], "at_125_°C_where_the_cycles_give_no_growth": {"left_on_each_nm2": {"O*": 11, "NiO(CH2CHCH2)*": 3.1}, "most_limiting_step": "The face is still slowly filling with C, of which the doses remove less than they bring."}}, "RPBE": {"outcomes": {"50 to 175 °C": "no growth of Ni, with solid NiO favoured", "200 to 575 °C": "no growth of Ni", "600 to 650 °C": "etching"}, "°C": [100, 150, 200, 250, 300, 350, 400], "Ni in a cycle": [0, 0, 0, 0.01, 0.019, 0.031, 0.047], "Ni from the precursor alone, with no sink for its carbon": [0, 0, 0, 0, 0.0069, 0.012, 0.02], "Ni from the precursor alone, if its residues can form solids, and its carbon graphite, with no barrier": [0, 0, 0.0061, 0.011, 0.019, 0.031, 0.047], "C left in broken ligands by its first dose": [0.0079, 0.019, 0.036, 0.067, 0.11, 0.18, 0.27], "at_400_°C_where_the_cycles_give_no_growth": {"left_on_each_nm2": {"O*": 5.2}, "most_limiting_step": "Ni(CH2CHCH2)2* → Ni(CH2CHCH2)* + CH2CHCH2*, in the dose and purge of Ni(CH2CHCH2)2. Its barrier on the bare face is 0.33 eV. Made ten times faster both ways, it raises the growth a few cycles later from 0.047 to 0.36, the most of 31 tried that pile up no residue. Over the last 20 of 200 more cycles the mean growth is 0.36 with that haste, and 0.047 without."}}, "rev-vdW-DF2, if every adsorbate crowds every other": {"50 to 225 °C": "no growth of Ni, with solid NiO favoured", "250 to 650 °C": "unlimited growth, with solid C favoured"}}, "one_simulated_cycle": {"about": "Cycle 3 of rev-vdW-DF2's simulation at 200 °C, on each nm². Only the largest amounts are given.", "doses": [{"dose": "Ni(CH2CHCH2)2", "gases_given_off_less_taken_up": {"H2(g)": 7.3, "Ni(CH2CHCH2)2(g)": -2.2, "CO2(g)": 1.7, "CO(g)": 0.7, "H2O(g)": 0.55, "C2H2(g)": 0.55, "CH2CO(g)": 0.013}, "left_after_its_purge": {"O*": 4.8, "CHC*": 4.1, "C2H2*": 0.45, "C2*": 0.21}}, {"dose": "O2", "gases_given_off_less_taken_up": {"O2(g)": -12, "CO2(g)": 9.6, "H2(g)": 1.8, "H2O(g)": 0.7}, "left_after_its_purge": {"O*": 9.5}}, {"dose": "NH3", "gases_given_off_less_taken_up": {}, "left_after_its_purge": {"O*": 9.5}}]}, "simulated_window_up_to_400_°C": {"rev-vdW-DF2": "150 to 250 °C", "r²SCAN+rVV10": "225 to 300 °C", "optB88-vdW": "150 to 200 °C", "RPBE": "none", "agreement": "The functionals disagree on whether there is one.", "rev-vdW-DF2, if every adsorbate crowds every other": "none", "what the precursor's own deposition leaves of each window if its carbon can also become graphite with no barrier": {"rev-vdW-DF2": "none", "r²SCAN+rVV10": "none", "optB88-vdW": "150 °C"}, "caveat": "Within rev-vdW-DF2's window, a long dose of the precursor by itself favours solid C. It might go on decomposing on that solid, which the model can't show, so a real window may end far lower.", "solids_within_a_cycle": "At 200 °C rev-vdW-DF2 favours solid C after Ni(CH2CHCH2)2, by 1.19 eV an atom; and NiO after O2, by 0.46 eV an atom; and NiO after NH3, by 0.22 eV an atom. The model keeps such atoms on top, for another dose to remove, so a real film may be less pure, or that solid.", "self-limited growth, without the window's other conditions": {"rev-vdW-DF2": "150 to 250 °C", "r²SCAN+rVV10": "175 to 300 °C", "optB88-vdW": "150 to 200 °C", "RPBE": "none"}}}